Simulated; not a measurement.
{"formula": "CaLaRh4", "space_group": "F-43m", "property": "plasma frequency and Fermi velocity", "method": {"name": "r²SCAN", "program": "The DFT code and BoltzTraP2 26.3.1", "known_error": "In our tests on 28 metals, its plasma frequencies missed the measured ones by 13% in the median and were mostly too high, most of all in the magnets Fe and FeSn, at 1.7 and 2.6 times the measured."}, "notes": ["BoltzTraP2 interpolated the bands from 72 irreducible k-points. The sums over the Fermi surface are at 300 K, without spin–orbit coupling. The plasma frequency is Drude's, unscreened. All electrons are taken to have one mean free path λ, which isn't calculated. Correlations that make electrons heavier are left out."], "structure": {"cell": {"a": 7.592}, "sites": [["Ca", "4a", 0, 0, 0], ["La", "4c", 0.25, 0.25, 0.25], ["Rh", "16e", 0.6253, 0.6253, 0.6253]], "relaxed_in": "r²SCAN", "starting_structure": "a calculated one from the Alexandria database"}, "values": {"plasma_frequency_eV": 4.32, "rms_fermi_velocity_1e5_m_per_s": 4.38, "resistivity_times_mean_free_path_1e-16_ohm_m2": 12.4}, "ground_state": {"method": "r²SCAN", "program": "dft", "energy_above_hull_meV_per_atom": 0, "magnetic_order": "none"}, "notes_on_the_results": {"notes": ["On their own k-mesh, these sums have 0.68 states per eV and atom at the Fermi level."]}, "run_times": {"this_property": ["r²SCAN single point with band energies, 3 runs (6 atoms, 432 k-points): from 10 s (bands at 35 k-points) to 33 s (bands at 320 k-points) on 4 vCPUs (AMD EPYC), summing to 55 s.", "BoltzTraP2, band interpolation and Boltzmann transport, 2 runs (6 atoms, 4 bands): 5 s (35 irreducible k-points) and 6 s (72 irreducible k-points) on 4 vCPUs (Intel Xeon).", "Together these used 4.4 vCPU-minutes."]}}